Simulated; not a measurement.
{"formula": "Ba2ScNpO6", "space_group": "Fm-3m", "property": "relaxed structure and formation energy", "method": {"name": "r²SCAN+U (U = 1 eV on Np)", "program": "dft", "known_error": "On 18 oxides and halides of Np and Pu in our tests, each left out of the fit of its elements' energies, it missed measured formation enthalpies by 0.04 eV per atom on average, but, partly against estimated enthalpies, it put some halides 0.05 to 0.27 too low."}, "notes": ["A learned potential took the relaxation's first steps, and DFT finished it. No distortion of lower symmetry was looked for, except any that an order of spins or orbitals brings, so the crystal may be unstable against one.", "The values with spin–orbit coupling rest on a further run, with no atom moved and the spins started along c. All the others leave it out.", "The hull is built from a list of measured and predicted phases of these elements, in the same method. Most of those were relaxed by a learned potential and then loosely by DFT, which in a few left the potential's cell as it was.", "The energies of the metals with a U, and of O₂, F₂ and Cl₂, each have a shift that is fitted to measured formation enthalpies.", "The formation energy is relative to bcc Ba, hcp Sc (ferromagnetic in r²SCAN, unlike the real metal; the moments lower that metal by about 40 meV per Sc atom), Np's fitted energy and O₂'s fitted energy.", "Our list of phases has no other structure of this formula, so none was compared.", "The moments on neptunium are the spins alone, without the orbital moment, which opposes the spin and is usually as large or larger. The real moments on neptunium, and their order, may be quite different, or they may vanish.", "Neptunium has no stable isotope, so this crystal is radioactive.", "Its gap is called direct or indirect in the zone of the magnetic cell, which is twice as large as the crystal's primitive cell and folds its bands.", "The formation energy isn't corrected for spin–orbit coupling.", "In our tests on NpO₂ and PuO₂, the gap in r²SCAN+U was 0.9 to 1.4 eV too narrow (against the measured gaps in McCleskey et al., J. Appl. Phys. 113, 013515, 2013).", "With spin–orbit coupling a gap in r²SCAN+U is usually too narrow, so it needn't be nearer the real one than the gap without.", "r²SCAN+U can choose the wrong magnetic order, or give one to a crystal that really has none."], "caution": "Some of these results are doubtful; see the notes after them.", "values": {"formation_energy_eV_per_atom": -3.489, "energy_above_hull_meV_per_atom": 0, "band_gap_eV": 1.69, "gap_is_direct": true, "least_direct_gap_eV": 1.69, "density_g_per_cm3": 7.08, "volume_Å3_per_atom": 15.3, "magnetic_order": "antiferromagnetic", "kind_of_order_is_decided_in_this_method": true, "net_moment_μB_per_formula_unit": 0.0, "band_gap_with_spin_orbit_eV": 1.47, "dimensions_of_bonding": 3, "is_polar": false, "nearest_neighbours_Å": {"Sc–O": 2.11, "Np–O": 2.14, "Ba–O": 3.0}, "neighbours": {"Ba": "12 O at 3.00 Å [BaO₁₂ cuboctahedron]", "Sc": "6 O at 2.11 Å [ScO₆ octahedron]", "Np": "6 O at 2.14 Å [NpO₆ octahedron]", "O": "1 Sc at 2.11 Å, 1 Np at 2.14 Å and 4 Ba at 3.00 Å"}, "shortest_distances_of_other_pairs_Å": {"Ba–Sc": 3.68, "Ba–Np": 3.68}, "lowest_mixture_of_other_formulas": [{"formula": "Ba3Sc2NpO9", "space_group": "P-3m1", "share_of_atoms": 0.75, "formation_energy_eV_per_atom": -3.499, "structure_is_from": "Alexandria"}, {"formula": "BaNpO3", "space_group": "Pnma", "share_of_atoms": 0.25, "formation_energy_eV_per_atom": -3.444, "structure_is_by_analogy": true}], "energy_above_that_mixture_meV_per_atom": -3}, "structure": {"cell": {"a": 8.491}, "sites": [["Ba", "8c", 0.25, 0.25, 0.25], ["Sc", "4a", 0, 0, 0], ["Np", "4b", 0.5, 0.5, 0.5], ["O", "24e", 0.2483, 0, 0]], "relaxed_in": "r²SCAN+U (U = 1 eV on Np)", "before_relaxation": {"source": "a guess, made by putting other elements into another crystal's structure, and relaxing or resizing it with learned potentials", "space_group": "Fm-3m", "cell": {"a": 8.473}, "sites": [["Ba", "8c", 0.25, 0.25, 0.25], ["Sc", "4a", 0, 0, 0], ["Np", "4b", 0.5, 0.5, 0.5], ["O", "24e", 0.2492, 0, 0]]}}, "notes_on_the_results": {"notes": ["Through its 12 O, Ba shares faces with 6 Ba, 4 Sc and 4 Np, and corners with 12 Ba. Through its 6 O, Sc shares faces with 8 Ba, and corners with 6 Np. Through its 6 O, Np shares faces with 8 Ba, and corners with 6 Sc.", "The relaxed crystal is itself among the listed phases, one built by analogy with a form of Ba₂ScUO₆.", "An order of the f orbitals strains the crystal by up to 0.4% and shifts atoms by up to 0.01 Å, which is averaged out in the structure that is given.", "Occupations of the f shells' natural orbitals, out of 1 for each spin, with U = 1 eV on Np: Np, majority 1.00, 0.99, 0.28 × 2, 0.19, 0.10 × 2 and minority 0.18 × 3, 0.09 × 2, 0.06, 0.00. These 5f orbitals are found without spin–orbit coupling, which would mix them, so the real states are combinations of them.", "The electrons with a U may settle in several states, and this is the lowest that a search found in this cell. The orbitals with a U have less symmetry than the starting structure, and the atoms were free to follow."]}, "run_times": {"relaxation_and_ground_state": ["The learned potential PET-OMat, first guess at the structure, which DFT may not use (10 atoms): 10 s on 4 vCPUs (AMD EPYC).", "r²SCAN+U single point, 15 runs: from 10 s (10 atoms, 4×4×4 k-mesh, light settings) to 71 s (20 atoms, 32 k-points, spin-polarised, light settings) on 4 vCPUs (Intel Xeon), summing to 9.1 min.", "r²SCAN+U single point (20 atoms, 200 k-points, spin-polarised): 22 s on 16 vCPUs (AMD EPYC).", "r²SCAN+U search for the lowest filling of the orbitals, 3 runs (16 k-points, spin-polarised, light settings): from 25 s (20 atoms) to 86 s (10 atoms) on 4 vCPUs (Intel Xeon), summing to 3.2 min.", "r²SCAN+U relaxation, 3 runs (10 atoms, 4×4×4 k-mesh, spin-polarised): from 38 s (2 steps) to 3.9 min (9 steps) on 4 vCPUs (Intel Xeon), summing to 6.1 min.", "r²SCAN+U relaxation, 2 runs (10 atoms, spin-polarised, 2 steps): 14 s (320 k-points) and 31 s (400 k-points) on 16 vCPUs.", "r²SCAN+U single point with band energies, 2 runs (20 atoms, 200 k-points, spin-polarised): 37 s (bands at 7 k-points) and 76 s (bands at 39 k-points) on 16 vCPUs (Intel Xeon).", "r²SCAN+U single point with band energies (20 atoms, 25 k-points, bands at 8 k-points, spin-polarised): 55 s on 4 vCPUs (Intel Xeon).", "r²SCAN+U+SOC single point with band energies, 2 runs (20 atoms, 25 k-points): 94 s (bands at 8 k-points) and 5.5 min (with a search for the band edges over many further k-points) on 16 vCPUs.", "Together these used 4.0 vCPU-hours."]}}